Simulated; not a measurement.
{"series": "Loss of Cl from SnClₙ(OH)₄₋ₙ as a radical, in the gas", "what_changes": "the number of Cl ligands, n", "about": "These values are gathered from the members' own records, and the series may have further members that aren't given here. A pair of members is compared in the methods that have both. The methods disagree on it if two put it in opposite orders, each by more than any stated margin, and it's otherwise too close to tell if one is within that margin. Signs are counted likewise. A percentage is null where the mean size is within the margin. Agreement between methods doesn't show that they're right.", "quantities": [{"quantity": "the reaction's enthalpy at 298 K, in kJ/mol", "methods_and_checks": ["Single points, in Gaussian bases, on PBE0-D3(BJ) structures, with shared vibrational and spin–orbit terms. CCSD(T) is in a triple-zeta basis, with MP2's correction to quadruple zeta. A member may never have been made. The check that follows covers only the members that are marked as within it. On 36 measured main-group bond enthalpies (nearly all to H, halogens or alkyls, and none of them to Ga or In), ωB97M-V is off by a mean of 10 kJ/mol (3.1%), and passes the marks that were set beforehand."], "members": [{"member": "SnCl(OH)3", "note": "It's within the check.", "ωB97M-V": 366.2, "PBE0-D3(BJ)": 360.0, "r²SCAN-D4": 356.9, "ωB97M(2)": 367.8, "CCSD(T)": 365.3}, {"member": "SnCl2(OH)2", "note": "It's within the check.", "ωB97M-V": 358.9, "PBE0-D3(BJ)": 351.9, "r²SCAN-D4": 349.0, "ωB97M(2)": 361.0, "CCSD(T)": 357.3}, {"member": "SnCl3(OH)", "note": "It's within the check.", "ωB97M-V": 353.1, "PBE0-D3(BJ)": 345.8, "r²SCAN-D4": 343.5, "ωB97M(2)": 355.7, "CCSD(T)": 350.8}, {"member": "SnCl4", "note": "It's within the check.", "ωB97M-V": 348.8, "PBE0-D3(BJ)": 341.0, "r²SCAN-D4": 339.5, "ωB97M(2)": 352.1, "CCSD(T)": 346.0}], "agreement": {"margin": 4.0, "all methods": {"on_each_member's_sign": {"agree": 4, "disagree": 0}, "on_each_pair's_order": {"agree": 5, "disagree": 0, "too_close_to_tell": 1}}, "PBE0-D3(BJ) against ωB97M-V": {"on_each_member's_sign": {"agree": 4, "disagree": 0}, "on_each_pair's_order": {"agree": 6, "disagree": 0}, "mean_difference": -7.08, "mean_absolute_difference_as_percent_of_the_mean_size": 2.0, "mean_absolute_difference_in_changes_between_members_as_percent_of_their_mean_size": 8.8}, "r²SCAN-D4 against ωB97M-V": {"on_each_member's_sign": {"agree": 4, "disagree": 0}, "on_each_pair's_order": {"agree": 5, "disagree": 0, "too_close_to_tell": 1}, "mean_difference": -9.53, "mean_absolute_difference_as_percent_of_the_mean_size": 2.7, "mean_absolute_difference_in_changes_between_members_as_percent_of_their_mean_size": 3.6}, "ωB97M(2) against ωB97M-V": {"on_each_member's_sign": {"agree": 4, "disagree": 0}, "on_each_pair's_order": {"agree": 5, "disagree": 0, "too_close_to_tell": 1}, "mean_difference": 2.4, "mean_absolute_difference_as_percent_of_the_mean_size": 0.7, "mean_absolute_difference_in_changes_between_members_as_percent_of_their_mean_size": 9.7}, "CCSD(T) against ωB97M-V": {"on_each_member's_sign": {"agree": 4, "disagree": 0}, "on_each_pair's_order": {"agree": 6, "disagree": 0}, "mean_difference": -1.9, "mean_absolute_difference_as_percent_of_the_mean_size": 0.5, "mean_absolute_difference_in_changes_between_members_as_percent_of_their_mean_size": 11.0}}}, {"quantity": "the length of the bond that breaks, in Å", "methods_and_checks": ["Relaxed in PBE0-D3(BJ), in the DFT code. On 33 measured gas-phase bond lengths, PBE0-D3(BJ) is off by a mean of 0.009 Å (0.5%), and passes the marks that were set beforehand."], "members": [{"member": "SnCl(OH)3", "PBE0-D3(BJ)": 2.307}, {"member": "SnCl2(OH)2", "PBE0-D3(BJ)": 2.306}, {"member": "SnCl3(OH)", "PBE0-D3(BJ)": 2.3}, {"member": "SnCl4", "PBE0-D3(BJ)": 2.29}]}]}